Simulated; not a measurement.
{"material": "amorphous SiO₂/largely crystalline HfO₂ with an oxide layer of 75% Ti and 25% Li", "family": "dipole layers between amorphous silica and largely crystalline hafnia", "design": {"dopant": "Li", "codopant": "Ti", "share": 75}, "added_cations_1e14_per_cm2": {"Li": 1.81, "Ti": 5.44}, "method": "Learned potentials made this structure. NEP89 quenched the two films, and PET-MAD relaxed them, and then, with every mass set to 25 u, melted the middle of the stack at 5000 K, held it at 3200 K for 4.5 ps, cooled it to 1400 K in 9 ps and then to 100 K, and relaxed it. r²SCAN at 500 eV (PAW, Γ point, dipole correction) then relaxed it for up to 12 steps, towards 0.12 eV/Å. Atoms tagged 0 stayed where the potentials put them, and those tagged 2 moved as one body. The undoped stacks' and crystalline oxides' values were calculated beforehand in the DFT code, with the same PAW files. A threshold shift is the vacuum step of a blank, which is the same stack with a layer of HfO₂, less this stack's.", "check_against_measurements": "This method missed its check: for six elements, differences between mean shifts were 0.32 V off, where 0.25 was allowed and predicting no change gives 0.44. That supports a large change's direction, and not its size. The other quantities are unchecked. No measured shift was compared for Li. Measured with Ti alone, in other stacks: about +0.25 V for 1 nm of its oxide (Maeng et al., Applied Physics Letters 96, 082905, 2010).", "limits": "There is no silicon channel, gate metal or fixed charge, and the layer was put at the interface by hand. The potentials have no explicit long-range electrostatics. PET-MAD's energies favour large dipoles more than r²SCAN's do, so it probably exaggerates differences between layers. The slab's free faces can set its gap. The melt's height is fixed by an assumed volume for each oxide, which the added thickness mostly repeats.", "note": "This is one small glass. Its step scatters from glass to glass by 0.6 to 1.2 V, depending on the layer, so only the mean of many is a prediction. A state's shares are as the DFT code divides it among the atoms, and another division would give other shares.", "zero_of_the_shifts": "The blank only adds HfO₂ to HfO₂, which should shift nothing, yet its vacuum step lies 0.26 ± 0.05 V from that of the stack with no layer, for an unknown cause. So the zero of these shifts is unsure by about that much, and those from the blank were mostly more negative than the measured ones.", "threshold_shift_of_all_cells_V": {"mean": -0.454, "standard_error": 0.077, "cells": 128, "mean_from_the_stack_with_no_layer": -0.189}, "r2SCAN": {"vacuum_step_hafnia_less_silica_eV": -1.928, "slab_gap_eV": 2.625, "highest_filled_state_shares": {"O": 0.92, "Si": 0.06, "Hf": 0.0, "Li": 0.01, "Ti": 0.0}, "lowest_empty_state_shares": {"O": 0.2, "Si": 0.0, "Hf": 0.05, "Li": 0.0, "Ti": 0.74}, "threshold_shift_V": 0.901, "largest_force_left_eV_per_angstrom": 0.555, "dopants": {"Li": {"effective_coordination_number": 2.86, "oxygen_bond_angstrom": 1.862, "share_of_its_oxygens_on_Si": 0.8, "share_of_its_oxygens_on_Hf": 0.2}, "Ti": {"effective_coordination_number": 4.19, "oxygen_bond_angstrom": 1.871, "share_of_its_oxygens_on_Si": 0.32, "share_of_its_oxygens_on_Hf": 0.68}}, "Si_O_Si_bridges": 43, "oxygens_on_one_Si": 10, "O_O_bonds": 0}, "structure_from_the_learned_potentials": {"cell_angstrom": [10.5, 10.5, 29.0], "elements": "O Si O Si O O O O O O Si O Si O O O O Si O Si O O O Si O O Si O O O O Si Si Si O O Si O Si O O O O O O O Si Si Si O Si O Si Si O Si O O O O Si O Si Si O O O O O O Si O O Hf O O O O O O O Hf O O Hf O O Hf Hf Hf Hf O O O O O Hf O O O O O Hf O Hf Hf Hf O Hf O Hf Hf O O O Hf O Hf Hf O O O O Hf O O O O O O Hf O O Hf O O Hf O O Hf Hf O O O O Li O Ti Ti O O O O O O Ti O Li Ti Ti Ti O O O O", "tags": "100011000101101101011011100110011111000111001110001001111000010000000100112112122211122211122211212112212121122112112112212212222112221121122211111111111111111111111", "positions_angstrom": [[1.047, 2.858, 10.676], [8.499, 0.38, 6.664], [6.005, 5.307, 8.256], [9.253, 5.872, 7.199], [6.892, 1.508, 12.586], [6.872, 3.985, 10.298], [2.183, 1.842, 8.445], [8.112, 10.235, 8.107], [0.698, 2.908, 6.524], [6.587, 9.14, 9.918], [9.8, 2.844, 7.372], [0.488, 6.97, 10.224], [0.958, 1.671, 9.563], [5.594, 0.103, 7.638], [3.108, 3.093, 12.216], [8.481, 10.362, 11.191], [1.512, 9.627, 8.113], [7.64, 8.954, 11.194], [10.091, 1.973, 8.708], [9.417, 6.658, 10.008], [4.362, 3.938, 9.96], [7.318, 10.379, 5.652], [6.703, 1.18, 9.853], [3.766, 4.399, 11.386], [8.332, 4.534, 12.692], [7.854, 5.862, 6.367], [1.434, 7.113, 6.35], [6.176, 10.167, 14.654], [2.967, 8.386, 10.004], [1.994, 0.681, 6.084], [9.397, 4.352, 7.738], [6.985, 8.768, 14.35], [1.313, 10.369, 12.076], [1.513, 2.788, 12.207], [0.345, 5.983, 12.564], [4.842, 8.046, 11.945], [5.011, 2.874, 6.449], [5.503, 6.865, 6.149], [4.252, 7.87, 6.157], [8.518, 7.635, 10.891], [2.029, 6.99, 14.698], [0.927, 0.337, 10.529], [9.069, 6.907, 8.463], [4.816, 9.271, 5.441], [7.325, 8.768, 12.771], [2.425, 5.211, 10.881], [8.264, 4.051, 11.13], [2.5, 8.381, 8.505], [2.096, 2.129, 6.84], [8.59, 2.023, 6.642], [3.418, 8.481, 11.571], [5.71, 4.23, 5.868], [5.738, 3.947, 9.132], [1.408, 6.318, 11.364], [8.75, 2.499, 11.087], [7.681, 1.276, 11.174], [0.711, 3.602, 13.339], [1.685, 7.072, 7.969], [0.053, 6.23, 6.231], [9.991, 10.393, 6.358], [1.025, 9.971, 6.583], [4.696, 5.022, 12.483], [6.66, 10.376, 8.82], [6.28, 5.552, 6.655], [3.852, 8.416, 7.624], [5.303, 1.534, 5.567], [3.381, 3.003, 6.415], [5.571, 2.79, 7.994], [1.128, 8.597, 5.755], [1.279, 1.305, 12.927], [5.718, 0.02, 6.015], [2.946, 6.941, 5.664], [0.364, 2.329, 17.228], [8.178, 8.755, 17.413], [6.402, 9.247, 21.739], [7.87, 4.936, 15.408], [6.543, 9.732, 18.082], [6.4, 4.0, 21.741], [9.946, 4.655, 17.944], [8.152, 3.674, 23.551], [8.152, 8.926, 23.552], [4.65, 5.115, 22.034], [9.412, 7.693, 18.548], [1.129, 0.187, 19.831], [9.845, 1.2, 19.277], [9.901, 9.249, 21.736], [1.158, 1.232, 23.499], [8.15, 10.363, 22.026], [0.988, 2.28, 15.124], [2.779, 1.359, 19.439], [8.523, 3.442, 16.681], [9.904, 1.274, 21.545], [4.652, 1.232, 23.498], [2.898, 4.002, 21.741], [9.222, 5.099, 10.368], [9.755, 10.271, 17.768], [4.652, 10.362, 22.027], [4.548, 0.155, 19.781], [1.149, 3.672, 23.559], [0.436, 9.245, 12.857], [5.306, 2.609, 14.867], [6.401, 6.525, 21.549], [2.9, 7.778, 23.131], [6.398, 4.092, 17.315], [2.9, 2.525, 23.126], [4.479, 3.047, 16.666], [9.901, 2.528, 23.127], [10.049, 3.765, 15.351], [3.06, 7.038, 16.348], [1.146, 8.925, 23.553], [1.151, 5.113, 22.034], [6.325, 4.405, 19.276], [2.703, 0.178, 17.758], [2.903, 1.278, 21.539], [7.961, 1.921, 15.515], [9.774, 6.045, 19.384], [4.647, 3.672, 23.555], [3.01, 6.343, 19.413], [4.512, 9.677, 17.653], [9.904, 3.997, 21.74], [8.144, 1.235, 23.496], [8.093, 5.113, 19.923], [1.157, 6.485, 23.503], [1.15, 10.365, 22.026], [2.75, 2.954, 15.547], [2.906, 6.528, 21.547], [2.899, 9.253, 21.744], [9.9, 6.524, 21.549], [8.153, 6.484, 23.504], [8.207, 0.174, 19.951], [6.469, 1.054, 19.24], [6.399, 1.275, 21.54], [4.652, 8.922, 23.552], [6.402, 7.776, 23.131], [5.157, 1.284, 17.381], [8.141, 2.34, 18.546], [9.901, 7.78, 23.128], [4.65, 5.336, 19.831], [3.686, 7.916, 18.508], [6.399, 2.527, 23.124], [8.153, 5.114, 22.031], [4.651, 6.482, 23.508], [1.419, 8.322, 16.906], [3.009, 3.004, 18.224], [2.872, 9.936, 12.068], [4.186, 3.712, 13.774], [0.963, 0.308, 15.47], [0.68, 7.542, 13.694], [9.622, 4.976, 13.938], [9.778, 6.686, 14.555], [4.231, 8.617, 16.075], [0.926, 2.723, 19.657], [6.299, 7.287, 14.597], [1.168, 5.448, 19.908], [2.223, 7.453, 12.192], [6.607, 1.424, 14.397], [4.584, 5.508, 16.095], [5.468, 6.642, 12.841], [1.184, 3.759, 18.204], [6.424, 6.011, 15.951], [1.033, 10.004, 17.062], [2.328, 5.554, 17.701], [8.203, 8.854, 15.451], [5.455, 2.744, 19.565], [7.007, 7.006, 17.309]]}, "structure_after_r2SCAN": {"cell_angstrom": [10.5, 10.5, 29.0], "elements": "O Si O Si O O O O O O Si O Si O O O O Si O Si O O O Si O O Si O O O O Si Si Si O O Si O Si O O O O O O O Si Si Si O Si O Si Si O Si O O O O Si O Si Si O O O O O O Si O O Hf O O O O O O O Hf O O Hf O O Hf Hf Hf Hf O O O O O Hf O O O O O Hf O Hf Hf Hf O Hf O Hf Hf O O O Hf O Hf Hf O O O O Hf O O O O O O Hf O O Hf O O Hf O O Hf Hf O O O O Li O Ti Ti O O O O O O Ti O Li Ti Ti Ti O O O O", "tags": "100011000101101101011011100110011111000111001110001001111000010000000100112112122211122211122211212112212121122112112112212212222112221121122211111111111111111111111", "positions_angstrom": [[1.051, 2.962, 10.576], [8.499, 0.38, 6.664], [6.005, 5.307, 8.256], [9.253, 5.872, 7.199], [6.669, 1.65, 12.492], [6.871, 3.974, 10.269], [2.183, 1.842, 8.445], [8.112, 10.235, 8.107], [0.698, 2.908, 6.524], [6.564, 9.159, 9.93], [9.8, 2.844, 7.372], [0.464, 7.123, 10.215], [0.955, 1.708, 9.544], [5.594, 0.103, 7.638], [3.019, 3.285, 12.196], [8.356, 10.408, 11.341], [1.512, 9.627, 8.113], [7.568, 8.972, 11.24], [10.091, 1.973, 8.708], [9.41, 6.723, 10.015], [4.34, 4.021, 9.946], [7.318, 10.379, 5.652], [6.718, 1.202, 9.819], [3.716, 4.552, 11.333], [8.163, 4.699, 12.611], [7.854, 5.862, 6.367], [1.434, 7.113, 6.35], [5.867, 10.253, 14.501], [2.939, 8.457, 10.017], [1.994, 0.681, 6.084], [9.397, 4.352, 7.738], [6.628, 8.819, 14.304], [1.23, 10.509, 12.091], [1.44, 2.951, 12.119], [0.245, 6.235, 12.524], [4.78, 8.279, 11.961], [5.011, 2.874, 6.449], [5.503, 6.865, 6.149], [4.252, 7.87, 6.157], [8.49, 7.689, 10.9], [1.876, 6.605, 14.524], [0.846, 0.413, 10.539], [9.069, 6.907, 8.463], [4.816, 9.271, 5.441], [7.215, 8.689, 12.806], [2.388, 5.417, 10.904], [8.245, 4.101, 11.094], [2.5, 8.381, 8.505], [2.096, 2.129, 6.84], [8.59, 2.023, 6.642], [3.351, 8.675, 11.585], [5.71, 4.23, 5.868], [5.738, 3.947, 9.132], [1.382, 6.546, 11.396], [8.715, 2.539, 11.164], [7.599, 1.336, 11.189], [0.528, 3.801, 13.148], [1.685, 7.072, 7.969], [0.053, 6.23, 6.231], [9.991, 10.393, 6.358], [1.025, 9.971, 6.583], [4.674, 5.158, 12.419], [6.66, 10.376, 8.82], [6.28, 5.552, 6.655], [3.852, 8.416, 7.624], [5.303, 1.534, 5.567], [3.381, 3.003, 6.415], [5.571, 2.79, 7.994], [1.128, 8.597, 5.755], [1.18, 1.492, 12.878], [5.718, 0.02, 6.015], [2.946, 6.941, 5.664], [-0.065, 2.59, 16.95], [7.605, 8.862, 17.461], [5.731, 9.389, 21.603], [7.408, 5.152, 15.377], [5.914, 9.815, 18.001], [5.729, 4.142, 21.604], [9.38, 4.772, 17.784], [7.482, 3.816, 23.415], [7.481, 9.068, 23.416], [3.979, 5.256, 21.898], [8.96, 7.834, 18.487], [0.492, 0.247, 19.756], [9.214, 1.238, 19.154], [9.23, 9.39, 21.6], [0.488, 1.374, 23.363], [7.48, 10.505, 21.89], [0.596, 2.521, 14.919], [2.091, 1.437, 19.286], [8.078, 3.59, 16.503], [9.233, 1.416, 21.409], [3.982, 1.374, 23.362], [2.227, 4.143, 21.605], [9.238, 5.145, 10.365], [9.256, 10.341, 17.596], [3.981, 10.504, 21.891], [3.905, 0.356, 19.646], [0.478, 3.814, 23.423], [0.383, 9.409, 12.924], [4.944, 2.694, 14.826], [5.73, 6.666, 21.413], [2.23, 7.92, 22.994], [5.985, 4.207, 17.134], [2.23, 2.667, 22.99], [4.03, 3.175, 16.567], [9.23, 2.67, 22.991], [9.629, 3.97, 15.097], [2.636, 7.071, 16.221], [0.476, 9.067, 23.417], [0.48, 5.255, 21.897], [5.713, 4.863, 18.985], [2.019, 0.249, 17.573], [2.233, 1.42, 21.402], [7.616, 2.036, 15.329], [9.157, 6.118, 19.237], [3.976, 3.814, 23.418], [2.327, 6.526, 19.3], [3.909, 9.8, 17.532], [9.233, 4.139, 21.604], [7.473, 1.377, 23.36], [7.464, 5.239, 19.79], [0.486, 6.627, 23.366], [0.479, 10.506, 21.889], [2.354, 3.11, 15.444], [2.235, 6.67, 21.41], [2.229, 9.394, 21.608], [9.23, 6.666, 21.413], [7.482, 6.626, 23.368], [7.556, 0.252, 19.797], [5.849, 1.259, 19.079], [5.728, 1.417, 21.404], [3.981, 9.064, 23.416], [5.731, 7.918, 22.995], [4.586, 1.375, 17.285], [7.688, 2.341, 18.277], [9.23, 7.922, 22.992], [3.953, 5.516, 19.683], [2.954, 8.102, 18.364], [5.728, 2.669, 22.988], [7.482, 5.256, 21.895], [3.98, 6.623, 23.372], [0.893, 8.474, 16.066], [2.462, 3.105, 18.144], [2.807, 10.138, 12.058], [4.087, 3.914, 13.696], [0.337, 0.568, 15.244], [0.558, 7.713, 13.861], [9.534, 5.191, 13.701], [9.546, 6.867, 14.452], [3.768, 8.695, 15.982], [0.287, 2.761, 19.444], [5.831, 7.411, 14.589], [0.533, 5.552, 19.781], [2.175, 7.671, 12.243], [6.256, 1.528, 14.269], [4.129, 5.561, 16.148], [5.363, 6.794, 12.747], [0.66, 3.874, 18.036], [5.984, 6.111, 15.931], [0.441, 10.099, 16.685], [1.727, 5.704, 17.57], [7.726, 8.854, 15.535], [5.103, 3.07, 19.275], [6.46, 6.982, 17.468]]}, "run_times": ["melt and quench of 2 cells with the learned potential PET-MAD, 64 runs (165 atoms): 2,270 to 5,485 s each on 4 vCPUs (AMD EPYC, Intel Xeon).", "r²SCAN relaxation, 128 runs (165 atoms): 124 to 843 s each on 16 vCPUs (AMD EPYC, Intel Xeon).", "HSE06 single point, 4 runs (165 atoms): 485 to 1,230 s each on 16 vCPUs (AMD EPYC, Intel Xeon)."]}